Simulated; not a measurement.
{"formula": "Ti10CSb6", "space_group": "P-31m", "property": "relaxed structure and formation energy", "method": {"name": "r²SCAN", "program": "dft", "known_error": "On compounds other than oxides and halides in our tests, it missed measured formation enthalpies by 0.06 eV per atom and volumes by 1.6% on average. Its competing phases and elements may have used any of our builds. Put on one zero, their energies agreed within 0.13 meV per atom in nine of ten, but about one magnetic run in fifty ended in another state."}, "notes": ["A learned potential took the relaxation's first steps, and DFT finished it. No distortion of lower symmetry was looked for, except any that an order of spins or orbitals brings, so the crystal may be unstable against one.", "The values with spin–orbit coupling rest on a further run, with no atom moved. All the others leave it out.", "The hull is built from a list of measured and predicted phases of these elements, in the same method. Most of those were relaxed by a learned potential and then loosely by DFT, which in a few left the potential's cell as it was.", "In our tests the cohesive energies of 22 transition metals missed by 0.4 eV per atom on average, and a compound carries its elements' errors in proportion.", "The states at the Fermi level are averaged over about 0.1 eV.", "A label such as Ti1 counts that element's sites, in the structure's order.", "The formation energy is relative to ω-Ti (lower in r²SCAN than its usual form), graphite and rhombohedral Sb.", "Our list of phases has no other structure of this formula, so none was compared."], "structure": {"cell": {"a": 7.985, "c": 5.425}, "sites": [["Ti", "2c", "1/3", "2/3", 0], ["Ti", "2d", "1/3", "2/3", 0.5], ["Ti", "6k", 0.223, 0, 0.232], ["C", "1a", 0, 0, 0], ["Sb", "6k", 0.396, 0, 0.744]], "relaxed_in": "r²SCAN", "before_relaxation": {"source": "a guess, made by putting other elements into another crystal's structure, and relaxing or resizing it with learned potentials", "space_group": "P-31m", "cell": {"a": 8.046, "c": 5.406}, "sites": [["Ti", "2c", "1/3", "2/3", 0], ["Ti", "2d", "1/3", "2/3", 0.5], ["Ti", "6k", 0.2215, 0, 0.2306], ["C", "1a", 0, 0, 0], ["Sb", "6k", 0.3944, 0, 0.7447]]}}, "values": {"formation_energy_eV_per_atom": -0.65, "energy_above_hull_meV_per_atom": 0, "cohesive_energy_eV_per_atom": 4.75, "band_gap_eV": 0.0, "states_at_fermi_level_per_eV_per_atom": 0.56, "unenhanced_sommerfeld_coefficient_mJ_per_K2_per_mol_of_atoms": 1.31, "density_g_per_cm3": 6.77, "volume_Å3_per_atom": 17.62, "magnetic_order": "none", "formation_energy_with_spin_orbit_eV_per_atom": -0.648, "band_gap_with_spin_orbit_eV": 0.0, "states_at_fermi_level_with_spin_orbit_per_eV_per_atom": 0.55, "dimensions_of_bonding": 3, "is_polar": false, "nearest_neighbours_Å": {"Ti–C": 2.18, "Ti–Ti": 2.71, "Ti–Sb": 2.75}, "neighbours": {"Ti1": "8 Ti (2 at 2.71 and 6 at 3.43 Å) and 6 Sb at 2.82 Å", "Ti2": "2 Ti at 2.71 Å and 6 Sb at 2.78 Å", "Ti3": "1 C at 2.18 Å, 5 Sb at 2.75 to 3.10 Å and 10 Ti at 3.08 to 3.51 Å", "C": "6 Ti at 2.18 Å [CTi₆ octahedron]", "Sb": "9 Ti at 2.75 to 3.10 Å and 2 Sb at 3.13 and 3.24 Å"}, "lowest_mixture_of_other_formulas": [{"formula": "Ti10Sb7", "space_group": "P-31m", "share_of_atoms": 0.667, "formation_energy_eV_per_atom": -0.566, "structure_is_by_analogy": true}, {"formula": "Ti3CSb", "space_group": "Cmcm", "share_of_atoms": 0.294, "formation_energy_eV_per_atom": -0.776, "structure_is_from": "Alexandria"}, {"formula": "TiSb", "space_group": "P6_3/mmc", "share_of_atoms": 0.039, "formation_energy_eV_per_atom": -0.567, "structure_is_from": "the Materials Project"}], "energy_above_that_mixture_meV_per_atom": -22}, "notes_on_the_results": {"notes": ["The relaxed crystal is itself among the listed phases, one built by analogy with a form of Ti₁₀BSb₆.", "No lower state came from starting with parallel or opposed spins. The first, coarse run had moments, which died in the relaxation."]}, "run_times": {"relaxation_and_ground_state": ["The learned potential PET-MAD, first guess at the structure, which DFT may not use (17 atoms): 18 s on 4 vCPUs (Intel Xeon).", "r²SCAN single point, 4 runs (17 atoms): from 15 s (200 k-points, light settings) to 28 s (45 k-points, spin-polarised) on 4 vCPUs (AMD EPYC), summing to 78 s.", "r²SCAN single point, 8 runs: from 11 s (17 atoms, 324 k-points) to 58 s (34 atoms, 96 k-points, spin-polarised, light settings) on 16 vCPUs (AMD EPYC), summing to 3.0 min.", "r²SCAN relaxation, 2 runs (17 atoms, 175 k-points, spin-polarised): 33 s (5 steps) and 41 s (6 steps) on 16 vCPUs (AMD EPYC).", "r²SCAN single point with band energies (17 atoms, 200 k-points, bands at 95 k-points): 18 s on 16 vCPUs (AMD EPYC).", "r²SCAN single point with density of states (17 atoms, 81 k-points, 648-point k-mesh for the density of states): 14 s on 16 vCPUs (AMD EPYC).", "r²SCAN+SOC single point with density of states (17 atoms, 81 k-points, 648-point k-mesh for the density of states): 44 s on 16 vCPUs (AMD EPYC).", "Together these used 95 vCPU-minutes."]}}